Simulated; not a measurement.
{"formula": "Rb4AgI2Br", "space_group": "P2/m", "property": "band gap", "method": {"name": "HSE06, without phonons or spin–orbit coupling, but for the values that name the coupling", "program": "dft", "known_error": "In our tests on 80 compounds of Cu or Ag, HSE06 missed the measured gap by 0.35 eV on average, and was usually too narrow."}, "notes": ["The change that spin–orbit coupling makes to the gap is from HSE06 made self-consistent with it.", "Coordinates of k are in the reciprocal axes of the conventional cell."], "structure": {"cell": {"a": 8.751, "b": 5.036, "c": 8.772, "beta": 109.28}, "sites": [["Rb", "2m", 0.2357, 0, 0.7403], ["Rb", "2n", 0.2398, 0.5, 0.2522], ["Ag", "1a", 0, 0, 0], ["I", "1e", 0.5, 0.5, 0], ["I", "1g", 0.5, 0, 0.5], ["Br", "1f", 0, 0.5, 0.5]], "relaxed_in": "r²SCAN+rVV10", "starting_structure": "a calculated one from the Alexandria database"}, "values": {"band_gap_eV": 2.54, "gap_type": "direct", "valence_top_at": "zone-boundary point k = (0, 0.5, 0)", "conduction_bottom_at": "zone-boundary point k = (0, 0.5, 0)", "least_direct_gap_eV": 2.54, "band_gap_with_spin_orbit_eV": 2.54, "least_direct_gap_with_spin_orbit_eV": 2.54}, "ground_state": {"method": "r²SCAN+rVV10", "program": "dft", "energy_above_hull_meV_per_atom": 83, "band_gap_eV": 2.32, "band_gap_with_spin_orbit_eV": 2.32, "magnetic_order": "none"}, "run_times": {"this_property": ["HSE06 single point with band energies (8 atoms, 45 k-points, bands at 7 k-points): 27 s on 16 vCPUs (Intel Xeon).", "HSE06 single point (8 atoms, 12 k-points): 8 s on 16 vCPUs (Intel Xeon).", "HSE06+SOC single point (8 atoms, 12 k-points): 46 s on 16 vCPUs (Intel Xeon).", "Together these used 22 vCPU-minutes."]}}